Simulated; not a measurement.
{"formula": "RbInS2", "space_group": "I4/mcm", "property": "effective masses", "method": {"name": "r²SCAN+rVV10 without spin–orbit coupling or phonons, as the bare bands' conductivity masses, averaged over each edge's carriers at 300 K", "program": "The DFT code and BoltzTraP2 26.3.1", "known_error": "In our tests against HSE06 with spin–orbit coupling, r²SCAN's mean masses were 8% off for the electrons of 12 semiconductors and 13% off for the holes of nine, which were mostly too light."}, "notes": ["A carrier's mass is the harmonic mean over directions.", "The distance to the next band is the least at one k-point, among the states within 0.1 eV of the edge.", "Spin–orbit coupling on its heavy atoms can change the masses markedly.", "Spin–orbit coupling splits a degenerate valence top, and can make the holes' density-of-states mass lighter.", "The remaining notes are on the crystal's structure and ground state.", "The gap in r²SCAN+rVV10 is typically 20 to 30% too narrow, by our tests."], "caution": "The crystal's structure or ground state is in some doubt; see the notes after the results.", "structure": {"cell": {"a": 7.966, "c": 6.753}, "sites": [["Rb", "4a", 0, 0, 0.25], ["In", "4b", 0, 0.5, 0.25], ["S", "8h", 0.1635, 0.6635, 0]], "relaxed_in": "r²SCAN+rVV10", "starting_structure": "a calculated one from the Materials Cloud three-dimensional crystals database, as copied in the data set Massive Atomic Diversity"}, "values": {"electron_mass_mₑ": 0.32, "electron_masses_by_direction_mₑ": {"in the ab plane": 0.4, "along c": 0.23}, "electron_density_of_states_mass_mₑ": 0.32, "effective_density_of_conduction_states_at_300_K_per_cm3": 4.6e+18, "conduction_bottom_at": "Γ", "distance_to_the_next_conduction_band_eV": 1.42, "hole_mass_mₑ": 1.3, "hole_masses_by_direction_mₑ": {"in the ab plane": 1.2, "along c": 1.5}, "hole_density_of_states_mass_mₑ": 2.9, "effective_density_of_valence_states_at_300_K_per_cm3": 1.2e+20, "valence_top_at": "Γ", "distance_to_the_next_valence_band_eV": 0.0}, "ground_state": {"method": "r²SCAN+rVV10", "program": "dft", "energy_above_hull_meV_per_atom": 24, "magnetic_order": "none"}, "notes_on_the_results": {"notes": ["Two bands meet at the valence top, to within 5 meV.", "The remaining notes are on the crystal's structure and ground state.", "The crystal lies 24 meV per atom above another structure of this formula, a measured one (COD 1535651) in space group C2/c."]}, "run_times": {"this_property": ["r²SCAN+rVV10 single point with band energies, 2 runs (8 atoms, 45 k-points): 8 s (bands at 36 k-points) and 10 s (bands at 82 k-points) on 4 vCPUs (AMD EPYC).", "r²SCAN+rVV10 single point with band energies, 4 runs (8 atoms, 45 k-points): from 8 s (bands at 144 k-points) to 16 s (bands at 320 k-points) on 16 vCPUs (AMD EPYC), summing to 43 s.", "BoltzTraP2, band interpolation and Boltzmann transport (8 atoms, 4 bands, 478 irreducible k-points): 15 s on 4 vCPUs (AMD EPYC).", "Together these used 14 vCPU-minutes."]}}